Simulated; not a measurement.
{"material": "amorphous SiO₂/largely crystalline HfO₂ with an oxide layer of 75% B and 25% Nb", "family": "dipole layers between amorphous silica and largely crystalline hafnia", "design": {"dopant": "Nb", "codopant": "B", "share": 75}, "added_cations_1e14_per_cm2": {"B": 5.44, "Nb": 1.81}, "method": "Learned potentials made this structure. NEP89 quenched the two films, and PET-MAD relaxed them, and then, with every mass set to 25 u, melted the middle of the stack at 5000 K, held it at 3200 K for 4.5 ps, cooled it to 1400 K in 9 ps and then to 100 K, and relaxed it. r²SCAN at 500 eV (PAW, Γ point, dipole correction) then relaxed it for up to 12 steps, towards 0.12 eV/Å. Atoms tagged 0 stayed where the potentials put them, and those tagged 2 moved as one body. The undoped stacks' and crystalline oxides' values were calculated beforehand in the DFT code, with the same PAW files. A threshold shift is the vacuum step of a blank, which is the same stack with a layer of HfO₂, less this stack's.", "check_against_measurements": "This method missed its check: for six elements, differences between mean shifts were 0.32 V off, where 0.25 was allowed and predicting no change gives 0.44. That supports a large change's direction, and not its size. The other quantities are unchecked. No measured shift was compared for B. No measured shift was compared for Nb.", "limits": "There is no silicon channel, gate metal or fixed charge, and the layer was put at the interface by hand. The potentials have no explicit long-range electrostatics. PET-MAD's energies favour large dipoles more than r²SCAN's do, so it probably exaggerates differences between layers. The slab's free faces can set its gap. The melt's height is fixed by an assumed volume for each oxide, which the added thickness mostly repeats.", "note": "This is one small glass. Its step scatters from glass to glass by 0.6 to 1.2 V, depending on the layer, so only the mean of many is a prediction. A state's shares are as the DFT code divides it among the atoms, and another division would give other shares.", "zero_of_the_shifts": "The blank only adds HfO₂ to HfO₂, which should shift nothing, yet its vacuum step lies 0.26 ± 0.05 V from that of the stack with no layer, for an unknown cause. So the zero of these shifts is unsure by about that much, and those from the blank were mostly more negative than the measured ones. This layer's mean shift is negative from the blank and positive from the stack with no layer, so the calculation doesn't show which way it moves a threshold.", "threshold_shift_of_all_cells_V": {"mean": -0.099, "standard_error": 0.079, "cells": 126, "mean_from_the_stack_with_no_layer": 0.168}, "r2SCAN": {"vacuum_step_hafnia_less_silica_eV": -1.956, "slab_gap_eV": 4.191, "highest_filled_state_shares": {"O": 0.94, "Si": 0.03, "Hf": 0.02, "B": 0.01, "Nb": 0.0}, "lowest_empty_state_shares": {"O": 0.3, "Si": 0.0, "Hf": 0.08, "B": 0.02, "Nb": 0.6}, "threshold_shift_V": 0.68, "largest_force_left_eV_per_angstrom": 0.545, "dopants": {"B": {"effective_coordination_number": 2.98, "oxygen_bond_angstrom": 1.374, "share_of_its_oxygens_on_Si": 0.29, "share_of_its_oxygens_on_Hf": 0.53}, "Nb": {"effective_coordination_number": 3.61, "oxygen_bond_angstrom": 1.867, "share_of_its_oxygens_on_Si": 0.11, "share_of_its_oxygens_on_Hf": 0.44}}, "Si_O_Si_bridges": 43, "oxygens_on_one_Si": 10, "O_O_bonds": 0}, "structure_from_the_learned_potentials": {"cell_angstrom": [10.5, 10.5, 29.0], "elements": "O O O O O O Si O Si Si Si O O O O O Si Si Si O O O O O O Si Si Si O O O Si O O O O Si O O O O Si O O O O Si Si O O Si Si O O Si O O O O O Si Si Si Si O O O Si O O O Si O O Hf O O Hf Hf Hf O O O Hf O O O O Hf O O O Hf O O Hf O O O O Hf O Hf O O Hf O O O O O O Hf Hf Hf O Hf Hf O O O Hf Hf O Hf O O O Hf O Hf O O O O O O O O Hf Hf O O Hf O O B O O B O O Nb B B O O O O O Nb O B O O B", "tags": "0100011001001011101011011001110111101000011011110111000011000001101010102222111211211221221221212221112212222111221111111222111212112121212222111111111111111111111111", "positions_angstrom": [[2.609, 7.785, 8.312], [7.033, 3.527, 13.621], [5.663, 5.964, 8.529], [4.306, 8.141, 6.364], [8.296, 1.01, 6.2], [5.305, 5.443, 13.164], [7.858, 10.425, 11.537], [8.242, 5.737, 7.524], [5.286, 4.387, 8.462], [8.829, 5.47, 10.619], [10.488, 8.053, 6.478], [6.395, 3.799, 7.453], [3.04, 2.885, 11.535], [2.153, 3.563, 5.744], [4.623, 4.243, 10.017], [1.117, 9.853, 9.547], [3.101, 4.281, 10.715], [8.825, 5.439, 6.037], [1.283, 8.265, 9.163], [3.838, 4.085, 7.801], [4.366, 1.16, 9.91], [2.643, 5.555, 11.641], [0.274, 1.742, 6.033], [7.713, 1.169, 12.597], [5.336, 7.626, 17.733], [6.728, 1.001, 6.53], [0.624, 3.317, 6.278], [4.395, 5.62, 14.514], [8.019, 6.628, 9.745], [9.3, 0.022, 10.779], [6.477, 1.127, 8.158], [5.604, 0.335, 9.282], [5.638, 9.503, 13.598], [6.661, 10.399, 10.429], [5.508, 2.248, 11.889], [6.797, 8.0, 7.548], [0.391, 3.509, 9.411], [1.538, 8.068, 5.96], [9.853, 0.628, 8.228], [2.889, 5.972, 6.288], [6.051, 10.086, 6.106], [1.215, 6.401, 11.714], [0.459, 1.991, 10.017], [4.785, 4.361, 5.384], [3.55, 0.467, 12.376], [1.736, 4.275, 9.84], [4.075, 1.656, 11.438], [10.443, 0.477, 9.706], [9.567, 6.902, 5.74], [10.174, 5.919, 11.398], [4.354, 7.969, 16.416], [6.91, 5.039, 13.054], [9.976, 4.324, 5.708], [4.895, 9.647, 8.428], [7.15, 6.618, 8.341], [6.222, 2.207, 5.547], [1.063, 6.724, 13.295], [1.365, 7.579, 10.613], [7.487, 4.775, 5.274], [0.604, 3.731, 7.832], [3.409, 4.463, 6.266], [5.507, 8.925, 7.11], [6.265, 3.812, 5.833], [6.501, 2.102, 13.123], [2.749, 5.508, 14.512], [0.049, 7.833, 8.129], [7.616, 4.992, 11.598], [2.859, 7.511, 6.728], [9.445, 4.184, 9.787], [9.984, 9.557, 6.128], [0.138, 1.112, 16.108], [9.77, 0.587, 6.621], [9.193, 3.538, 21.711], [2.2, 8.789, 21.718], [7.443, 10.202, 22.197], [3.943, 1.143, 23.726], [10.158, 8.068, 17.931], [3.872, 0.625, 18.005], [0.586, 6.41, 17.555], [5.695, 2.29, 23.299], [4.631, 1.895, 16.498], [3.854, 4.646, 20.094], [3.948, 8.834, 23.677], [2.189, 3.274, 19.546], [7.478, 7.596, 19.245], [2.196, 6.067, 21.909], [7.446, 6.393, 23.721], [2.397, 4.629, 17.767], [7.444, 4.952, 22.195], [2.195, 3.539, 21.714], [5.5, 5.016, 18.217], [5.698, 3.536, 21.713], [3.944, 10.202, 22.2], [9.13, 0.09, 18.301], [9.194, 8.787, 21.715], [3.771, 6.108, 18.543], [0.446, 6.393, 23.723], [5.693, 0.815, 21.911], [7.445, 1.144, 23.721], [7.777, 3.774, 17.719], [9.14, 8.953, 19.366], [0.781, 6.237, 15.603], [9.194, 2.29, 23.296], [3.946, 3.585, 23.671], [0.464, 9.665, 20.044], [2.197, 7.538, 23.301], [2.195, 0.817, 21.91], [0.444, 1.145, 23.724], [3.947, 6.391, 23.722], [3.036, 8.522, 13.757], [10.023, 2.673, 18.045], [4.082, 7.476, 19.96], [0.445, 10.204, 22.199], [3.945, 4.952, 22.195], [0.514, 0.788, 18.216], [7.006, 1.906, 19.486], [5.699, 3.503, 19.598], [3.044, 3.411, 16.209], [7.431, 4.714, 20.072], [0.55, 4.509, 20.059], [7.372, 8.337, 14.693], [5.696, 7.539, 23.297], [2.195, 2.29, 23.299], [0.444, 8.835, 23.674], [5.701, 8.653, 19.55], [3.949, 9.972, 19.931], [1.645, 2.705, 15.083], [9.195, 0.814, 21.909], [2.264, 8.698, 19.655], [5.693, 8.787, 21.712], [7.389, 5.882, 17.972], [5.897, 0.005, 18.403], [5.696, 6.064, 21.906], [2.339, 2.039, 17.676], [7.442, 8.836, 23.671], [7.715, 6.118, 13.924], [7.445, 3.586, 23.673], [7.343, 10.078, 20.089], [0.442, 3.586, 23.67], [0.445, 4.954, 22.196], [9.196, 7.539, 23.3], [9.196, 6.066, 21.909], [0.957, 1.792, 19.881], [9.25, 3.821, 19.487], [5.525, 1.562, 14.356], [1.772, 6.83, 19.158], [1.29, 1.381, 15.343], [2.166, 9.992, 18.076], [4.29, 9.575, 16.199], [5.768, 1.704, 15.699], [2.993, 7.294, 17.015], [9.172, 3.517, 15.266], [8.731, 2.488, 16.526], [7.594, 7.024, 14.938], [6.882, 8.981, 13.571], [7.692, 6.588, 16.231], [2.196, 0.428, 14.977], [4.661, 4.368, 15.506], [4.871, 7.03, 15.197], [9.428, 5.534, 18.338], [3.759, 10.029, 14.057], [4.161, 2.198, 19.351], [6.808, 0.605, 19.257], [7.731, 9.11, 12.478], [7.027, 1.59, 16.173], [1.521, 6.204, 14.461]]}, "structure_after_r2SCAN": {"cell_angstrom": [10.5, 10.5, 29.0], "elements": "O O O O O O Si O Si Si Si O O O O O Si Si Si O O O O O O Si Si Si O O O Si O O O O Si O O O O Si O O O O Si Si O O Si Si O O Si O O O O O Si Si Si Si O O O Si O O O Si O O Hf O O Hf Hf Hf O O O Hf O O O O Hf O O O Hf O O Hf O O O O Hf O Hf O O Hf O O O O O O Hf Hf Hf O Hf Hf O O O Hf Hf O Hf O O O Hf O Hf O O O O O O O O Hf Hf O O Hf O O B O O B O O Nb B B O O O O O Nb O B O O B", "tags": "0100011001001011101011011001110111101000011011110111000011000001101010102222111211211221221221212221112212222111221111111222111212112121212222111111111111111111111111", "positions_angstrom": [[2.609, 7.785, 8.312], [7.652, 3.419, 13.641], [5.663, 5.964, 8.529], [4.306, 8.141, 6.364], [8.296, 1.01, 6.2], [5.919, 5.411, 13.207], [8.059, 10.247, 11.431], [8.242, 5.737, 7.524], [5.286, 4.387, 8.462], [9.01, 5.531, 10.561], [10.488, 8.053, 6.478], [6.395, 3.799, 7.453], [3.301, 2.906, 11.711], [2.153, 3.563, 5.744], [4.726, 4.155, 10.015], [1.261, 9.905, 9.399], [3.225, 4.211, 10.735], [8.825, 5.439, 6.037], [1.31, 8.295, 9.134], [3.838, 4.085, 7.801], [4.606, 1.148, 10.109], [2.743, 5.583, 11.467], [0.274, 1.742, 6.033], [7.985, 1.02, 12.453], [6.293, 7.578, 17.721], [6.728, 1.001, 6.53], [0.624, 3.317, 6.278], [4.974, 5.75, 14.474], [8.071, 6.633, 9.733], [9.481, -0.181, 10.683], [6.477, 1.127, 8.158], [5.699, 0.275, 9.304], [6.164, 9.329, 13.729], [6.818, 10.245, 10.37], [5.812, 2.396, 12.082], [6.797, 8.0, 7.548], [0.492, 3.459, 9.403], [1.538, 8.068, 5.96], [9.853, 0.628, 8.228], [2.889, 5.972, 6.288], [6.051, 10.086, 6.106], [1.374, 6.485, 11.68], [0.466, 1.955, 10.036], [4.785, 4.361, 5.384], [4.051, 0.534, 12.635], [1.915, 4.028, 9.833], [4.408, 1.733, 11.616], [10.542, 0.446, 9.643], [9.567, 6.902, 5.74], [10.334, 6.011, 11.373], [5.234, 7.943, 16.501], [7.474, 4.949, 13.112], [9.976, 4.324, 5.708], [4.895, 9.647, 8.428], [7.15, 6.618, 8.341], [6.222, 2.207, 5.547], [1.387, 6.802, 13.272], [1.456, 7.71, 10.623], [7.487, 4.775, 5.274], [0.604, 3.731, 7.832], [3.409, 4.463, 6.266], [5.507, 8.925, 7.11], [6.265, 3.812, 5.833], [6.971, 2.061, 13.126], [3.463, 5.976, 14.039], [0.049, 7.833, 8.129], [7.917, 4.938, 11.582], [2.859, 7.511, 6.728], [9.616, 4.246, 9.765], [9.984, 9.557, 6.128], [1.033, 1.031, 16.074], [9.77, 0.587, 6.621], [10.388, 3.29, 21.739], [3.395, 8.541, 21.746], [8.638, 9.955, 22.225], [5.138, 0.895, 23.753], [11.382, 7.835, 18.069], [4.987, 0.433, 18.152], [1.799, 6.218, 17.551], [6.89, 2.042, 23.327], [5.796, 1.851, 16.733], [5.047, 4.449, 20.109], [5.144, 8.586, 23.704], [3.341, 3.084, 19.633], [8.615, 7.358, 19.204], [3.392, 5.819, 21.937], [8.641, 6.146, 23.749], [3.513, 4.404, 17.856], [8.64, 4.705, 22.223], [3.391, 3.291, 21.742], [6.694, 4.911, 18.252], [6.893, 3.288, 21.74], [5.14, 9.954, 22.228], [10.261, -0.177, 18.358], [10.39, 8.539, 21.743], [4.914, 5.897, 18.579], [1.642, 6.146, 23.751], [6.889, 0.568, 21.939], [8.641, 0.896, 23.749], [8.807, 3.525, 17.778], [10.296, 8.704, 19.428], [1.717, 6.309, 15.594], [10.389, 2.043, 23.324], [5.142, 3.337, 23.698], [1.62, 9.489, 20.105], [3.392, 7.29, 23.329], [3.391, 0.569, 21.938], [1.64, 0.897, 23.751], [5.142, 6.144, 23.749], [3.375, 8.794, 14.234], [11.075, 2.45, 18.026], [5.256, 7.238, 20.007], [1.64, 9.956, 22.227], [5.141, 4.705, 22.223], [1.591, 0.617, 18.363], [8.171, 1.666, 19.532], [6.918, 3.309, 19.576], [4.026, 3.07, 16.298], [8.642, 4.479, 20.105], [1.718, 4.335, 20.108], [8.057, 8.207, 14.655], [6.891, 7.291, 23.325], [3.39, 2.042, 23.327], [1.64, 8.587, 23.702], [6.856, 8.416, 19.551], [5.103, 9.728, 19.959], [2.292, 2.985, 15.401], [10.39, 0.566, 21.936], [3.387, 8.438, 19.674], [6.889, 8.54, 21.74], [8.623, 5.649, 17.934], [7.035, -0.202, 18.444], [6.891, 5.817, 21.934], [3.392, 1.839, 17.89], [8.638, 8.588, 23.699], [8.369, 5.95, 13.977], [8.64, 3.339, 23.701], [8.495, 9.836, 20.119], [1.638, 3.338, 23.698], [1.64, 4.706, 22.224], [10.391, 7.291, 23.328], [10.391, 5.818, 21.937], [1.902, 1.701, 19.991], [10.46, 3.573, 19.529], [6.23, 1.444, 14.485], [2.919, 6.562, 19.284], [2.132, 1.616, 15.507], [3.255, 9.844, 18.189], [5.181, 9.562, 16.337], [6.761, 1.587, 15.766], [3.925, 7.212, 17.178], [10.061, 3.438, 15.276], [9.758, 2.312, 16.488], [8.364, 6.91, 14.946], [7.411, 8.8, 13.585], [8.66, 6.53, 16.23], [3.375, 0.991, 15.328], [5.087, 4.506, 15.511], [5.606, 7.067, 15.204], [10.622, 5.25, 18.265], [4.467, 10.111, 14.27], [5.317, 2.013, 19.466], [7.959, 0.371, 19.298], [8.053, 8.922, 12.367], [8.066, 1.437, 16.024], [2.19, 6.398, 14.317]]}, "run_times": ["melt and quench of 2 cells with the learned potential PET-MAD, 64 runs (166 atoms): 2,622 to 7,358 s each on 4 vCPUs (AMD EPYC, Intel Xeon).", "r²SCAN relaxation, 128 runs (166 atoms): 108 to 1,376 s each on 16 vCPUs (AMD EPYC, Intel Xeon).", "HSE06 single point, 4 runs (166 atoms): 600 to 848 s each on 16 vCPUs (AMD EPYC, Intel Xeon)."]}